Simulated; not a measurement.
{"formula": "Sc3NTe3", "space_group": "P2_1/c", "property": "spin–orbit splittings at the band edges", "method": {"name": "r²SCAN with spin–orbit coupling", "program": "dft", "known_error": "In our tests on 11 semiconductors with no atom heavier than tellurium, r²SCAN's split-off energies were typically 5% under the measured ones (in Carrier and Wei, arXiv:cond-mat/0403409), while its gaps are usually too narrow, and its spin splittings have had only one test against measurement (Sakano et al., arXiv:1205.3005)."}, "notes": ["The bands, and so the gap, were made self-consistent with spin–orbit coupling, with no atom moved.", "The crystal has an inversion, which with time reversal keeps every level twofold, so no band's spins are split.", "The remaining notes are on the crystal's structure and ground state.", "With spin–orbit coupling a gap in r²SCAN is usually too narrow, so it needn't be nearer the real one than the gap without."], "caution": "Some of these results are doubtful; see the notes after them.", "values": {"r²SCAN_gap_without_the_coupling_eV": 0.85, "r²SCAN_gap_with_the_coupling_eV": 0.7, "valence_top_at": "Γ", "conduction_bottom_at": "Γ", "valence_spin_splitting_meV": 0, "valence_spin_splitting_coefficient_α_eV_Å": 0, "conduction_spin_splitting_meV": 0, "conduction_spin_splitting_coefficient_α_eV_Å": 0}, "structure": {"cell": {"a": 7.679, "b": 11.37, "c": 8.217, "beta": 108.58}, "sites": [["Sc", "4e", 0.0963, 0.0227, 0.3664], ["Sc", "4e", 0.2636, 0.7085, 0.1417], ["Sc", "4e", 0.3378, 0.0836, 0.7915], ["N", "4e", 0.1739, 0.5357, 0.1207], ["Te", "4e", 0.0096, 0.2339, 0.6944], ["Te", "4e", 0.2777, 0.5192, 0.5924], ["Te", "4e", 0.4528, 0.2007, 0.523]], "relaxed_in": "r²SCAN", "starting_structure": "a guess, made by putting other elements into another crystal's structure, and relaxing or resizing it with learned potentials"}, "ground_state": {"method": "r²SCAN", "program": "dft", "energy_above_hull_meV_per_atom": 80, "magnetic_order": "none"}, "notes_on_the_results": {"notes": ["Without the coupling, the valence edge at Γ has three levels within 484 meV. With it, the second pair of levels there lies 281 meV lower than the first, and the third 666 meV lower. The closest fit to one threefold level has a split-off energy of 393 meV. That doesn't count as a value, since levels so far apart may be unrelated, and fit by chance.", "Without the coupling, the conduction edge isn't a threefold level that lies clear of the other bands, so it gets no split-off energy.", "The remaining notes are on the crystal's structure and ground state.", "The ground state's band edges weren't searched for again with spin–orbit coupling, so its gap with that may be too wide.", "Without spin–orbit coupling, a narrow gap in r²SCAN of a compound of Sb, Te, Hg or Tl can be too wide as well as too narrow."]}, "run_times": {"this_property": ["r²SCAN+SOC single point with band energies (28 atoms, 24 k-points, with a search for the band edges over many further k-points): 34 s on 16 vCPUs (AMD EPYC)."]}}